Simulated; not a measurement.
{"formula": "Ca2Cu4AlSi3", "space_group": "P-4m2", "property": "relaxed structure and formation energy", "method": {"name": "r²SCAN", "program": "dft", "known_error": "On alloys and other crystals with few anions or none in our tests, it missed measured formation enthalpies by 0.05 eV per atom and volumes by 1.5% on average. Its competing phases and elements may have used any of our builds. Put on one zero, their energies agreed within 0.13 meV per atom in nine of ten, but about one magnetic run in fifty ended in another state."}, "notes": ["A learned potential took the relaxation's first steps, and DFT finished it. No distortion of lower symmetry was looked for, except any that an order of spins or orbitals brings, so the crystal may be unstable against one.", "The hull is built from a list of measured and predicted phases of these elements, in the same method. Most of those were relaxed by a learned potential and then loosely by DFT, which in a few left the potential's cell as it was.", "In our tests the cohesive energies of 22 transition metals missed by 0.4 eV per atom on average, and a compound carries its elements' errors in proportion.", "The states at the Fermi level are averaged over about 0.1 eV.", "A label such as Cu1 counts that element's sites, in the structure's order.", "The formation energy is relative to fcc Ca, fcc Cu, fcc Al and diamond Si.", "Our list of phases has no other structure of this formula, so none was compared."], "values": {"formation_energy_eV_per_atom": -0.395, "energy_above_hull_meV_per_atom": 25, "cohesive_energy_eV_per_atom": 4.13, "band_gap_eV": 0.0, "states_at_fermi_level_per_eV_per_atom": 0.35, "unenhanced_sommerfeld_coefficient_mJ_per_K2_per_mol_of_atoms": 0.83, "density_g_per_cm3": 4.55, "volume_Å3_per_atom": 16.25, "magnetic_order": "none", "dimensions_of_bonding": 3, "is_polar": false, "nearest_neighbours_Å": {"Cu–Si": 2.37, "Cu–Al": 2.45, "Ca–Si": 3.06}, "neighbours": {"Ca": "6 Si (4 at 3.06 and 2 at 3.30 Å), 8 Cu (4 at 3.08 and 4 at 3.17 Å) and 2 Al at 3.30 Å [1 more Si at 3.76 Å]", "Cu1 and Cu2": "4 Si at 2.39 Å, 4 Cu at 2.83 Å and 4 Ca at 3.17 Å", "Cu3": "3 Si (1 at 2.37 and 2 at 2.45 Å), 2 Al at 2.45 Å and 4 Ca at 3.08 Å", "Al": "4 Cu at 2.45 Å, 4 Si at 2.83 Å and 4 Ca at 3.30 Å [distorted cuboctahedron]", "Si1": "4 Cu at 2.45 Å, 4 Al at 2.83 Å and 4 Ca at 3.30 Å [distorted cuboctahedron]", "Si2": "5 Cu (1 at 2.37 and 4 at 2.39 Å) and 4 Ca at 3.06 Å"}, "shortest_distances_of_other_pairs_Å": {"Si–Si": 3.84, "Ca–Ca": 4.0, "Al–Al": 4.0}, "lowest_mixture_of_other_formulas": [{"formula": "CaCu2Si2", "space_group": "I4/mmm", "share_of_atoms": 0.4, "formation_energy_eV_per_atom": -0.432, "structure_is_from": "the Materials Project"}, {"formula": "CaCu6Al5", "space_group": "Fddd", "share_of_atoms": 0.24, "formation_energy_eV_per_atom": -0.342, "structure_is_by_analogy": true}, {"formula": "Ca2CuSi3", "space_group": "Fmmm", "share_of_atoms": 0.24, "formation_energy_eV_per_atom": -0.568, "structure_is_by_analogy": true}, {"formula": "CaCu4Si", "space_group": "Cmmm", "share_of_atoms": 0.12, "formation_energy_eV_per_atom": -0.246, "structure_is_from": "our own calculations"}], "energy_above_that_mixture_meV_per_atom": 25}, "structure": {"cell": {"a": 3.999, "c": 10.161}, "sites": [["Ca", "2g", 0, 0.5, 0.242], ["Cu", "1a", 0, 0, 0], ["Cu", "1b", 0.5, 0.5, 0], ["Cu", "2g", 0, 0.5, 0.6388], ["Al", "1c", 0.5, 0.5, 0.5], ["Si", "1d", 0, 0, 0.5], ["Si", "2g", 0, 0.5, 0.8719]], "relaxed_in": "r²SCAN", "before_relaxation": {"source": "a calculated one from the Alexandria database", "space_group": "P-4m2", "cell": {"a": 4.029, "c": 10.23}, "sites": [["Ca", "2g", 0, 0.5, 0.2415], ["Cu", "1a", 0, 0, 0], ["Cu", "1b", 0.5, 0.5, 0], ["Cu", "2g", 0, 0.5, 0.6391], ["Al", "1c", 0.5, 0.5, 0.5], ["Si", "1d", 0, 0, 0.5], ["Si", "2g", 0, 0.5, 0.8714]]}}, "notes_on_the_results": {"notes": ["No lower state came from starting with parallel spins."]}, "run_times": {"relaxation_and_ground_state": ["The learned potential PET-MAD, first guess at the structure, which DFT may not use (10 atoms): 14 s on 4 vCPUs (AMD EPYC).", "r²SCAN single point, 5 runs (10 atoms): from 11 s (196 k-points, light settings) to 24 s (576 k-points) on 4 vCPUs (AMD EPYC), summing to 84 s.", "r²SCAN relaxation, 2 runs (10 atoms): 10 s (256 k-points, 4 steps) and 15 s (576 k-points, 5 steps) on 16 vCPUs (AMD EPYC).", "r²SCAN single point with band energies (10 atoms, 294 k-points, bands at 149 k-points): 11 s on 16 vCPUs (AMD EPYC).", "Together these used 16 vCPU-minutes."]}}